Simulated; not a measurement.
{"molecule": "PtBr", "what": "How platinum monobromide ionises, takes up an electron and breaks into ions, in the gas", "formula": "BrPt", "about": "Each species is calculated as one molecule in vacuum, in its lowest form found. Molecules are chosen to fill series, and some have never been made.", "series": ["The ions of MBr, in the gas", "The ions of PtX, in the gas", "The ions of PtBrₙ, in the gas", "The ions of PtBr(CO)ₙ, in the gas", "Ions by the loss of Br from MBr, in the gas", "Ions by the loss of X from PtX, in the gas", "Ions by the loss of Br from PtBrₙ, in the gas", "Ions by the loss of Br from PtBr(CO)ₙ, in the gas"], "method": {"program": "PySCF 2.15.1, with density fitting. Our own code converges most of its orbitals, by direct minimisation, moves the atoms, and does some of its sums in a faster order.", "structures": "Relaxed in ωB97X-D3(BJ) and def2-TZVP (def2-SVP on C and H past 12 atoms), with core potentials beyond Kr, and with diffuse s and p functions for an anion. Differences of its forces gave the harmonic vibrations. Hirshfeld's charges and spins rest on spherical, spin-restricted Hartree–Fock atoms in their ground configurations, with fractional fillings.", "search": "A neutral's shapes, conformers and spins were searched with the learned potential OrbMol-v2, and then with DFT. Each ion was relaxed in its likely spins, first in def2-SVP, from the neutral's structure, from forms that the potential proposed and, with up to 8 atoms, from stretched and bent ones. It's the lowest form that any start reached, even if its bonds changed. Other isomers weren't searched for, and may lie lower.", "energies": "Differences of single points on those structures, with all electrons and scalar relativity (X2C), in x2c-TZVPPall with diffuse s, p and d functions (on H, x2c-TZVPall with a diffuse s). Each electronic state is the lowest found in ωB97X-D3(BJ), and the other methods start from it. Open shells are unrestricted, and so is a singlet where that was found to lower it. The main method is ωB97M-V, whose VV10 term is added after convergence, and B2GP-PLYP is a double hybrid. Each species has the spin that is lowest in ωB97M-V, unless all three other functionals put another lower. PBE0, and r²SCAN more so, tend to spread a hole or an extra electron too widely, which makes such ions too stable. An anion counts only if it holds its electron, in ωB97M-V and at its own structure, since the energy of one that doesn't depends on the basis.", "CCSD(T)": "On BHandHLYP's determinant of the same state, in x2c-QZVPPall with diffuse s to f functions (on H, x2c-TZVPPall with diffuse s and p). The empty orbitals are cut to the natural ones with fillings over about 10⁻⁴, and MP2 adds the rest. The valence is correlated, with the outer core of groups 1 to 12 and the filled d shell of groups 13 and 14. It isn't extrapolated to a complete basis.", "shared_terms": "Every method's value includes the same spin–orbit shift, from two-component X2C with Boettger's screening, in a split-valence basis, with 30% exact and 70% non-collinear Slater exchange, whose spin part is scaled where a transition metal's spin would otherwise change. In tests that scaling itself lowered a state by up to 0.14 eV (2% of an ionisation energy), and which states had it isn't recorded. The shift can also miss much of a degenerate level's lowering, which matters most in small radicals of heavy metals. Adiabatic values and thresholds are for 0 K, with the same unscaled zero-point energies. Vertical ones have none. An affinity is positive where the anion lies below the neutral.", "neutrals_whose_search_was_refined_in_PBE0-D3(BJ)_in_dft": ["PtBr"]}, "checks_against_measurements": ["On 24 measured vertical ionisation energies of transition metals' compounds (d⁰ and d¹⁰ halides and oxides, metallocenes and two carbonyls), ωB97M-V is off by a mean of 0.22 eV (2.3%), which passes the limit of 5% that was set beforehand, as do its trends. It had no case like this one, so this counts as unchecked.", "On 23 measured adiabatic ionisation energies of transition metals' compounds (small oxides, carbonyls, Cp compounds and three monofluorides), ωB97M-V is off by a mean of 0.22 eV (2.9%), which passes the limit of 5% that was set beforehand, as do its trends. It had no case like this one, so this counts as unchecked.", "On 36 measured adiabatic electron affinities of transition metals' compounds (mostly oxides and carbonyls, with only two halides), ωB97M-V is off by a mean of 0.20 eV (9.8%), which passes the limit of 12% that was set beforehand, as do its trends. It had no case like this one, so this counts as unchecked.", "On 14 measured vertical detachment energies (two thirds of them of metal halides' closed-shell anions), ωB97M-V is off by a mean of 0.13 eV (2.7%), but that is too few to judge. It gave no value for 1 more. Its mean signed error is -2.0%, and its largest is 0.22 eV. Its differences between related molecules are 17% off, and 5 of the 5 that are clearly not zero have the right sign. The other methods' mean errors are PBE0-D3(BJ) 11.1% on 14, r²SCAN-D4 15.0% on 14, B2GP-PLYP-D3(BJ) 5.4% on 14, CCSD(T) 1.2% on 14.", "On 16 measured thresholds of dissociative ionisation (of halomethanes, three hydrides and three carbonyls), ωB97M-V is off by a mean of 0.25 eV (2.1%), which passes the limit of 3% that was set beforehand, as do its trends. It had no case like this one, so this counts as unchecked.", "Vertical affinities and the other thresholds have no check of their own."], "check_of_the_search": "120 of these molecules, of up to 25 atoms, were drawn at random and calculated again from other starts, with twice the search. Of 63 main-group ones, 59 kept their ionisation energies and adiabatic affinity within 0.05 eV (about 0.5% of an ionisation energy), and in 1 a value changed by over 0.2 eV or only one search found the ion. Of 57 with a transition metal, 54 kept their ionisation energies and adiabatic affinity within 0.05 eV (about 0.5% of an ionisation energy), and in none a value changed by over 0.2 eV or only one search found the ion.", "check_in_a_second_code": "Psi4 1.11 repeated ωB97M-V's single points for 56 small molecules drawn at random, from its own first guess and with no search for the electronic state. Of 99 adiabatic ionisation energies and affinities, 88 agree within 0.02 eV (about 0.2% of an ionisation energy, or 1% of an affinity), and 9 differ by over 0.1 eV. In 8 of those Psi4's total energies are the higher, as they would be if it stopped in a higher state. The median difference is 0.3 meV. ", "doubts": ["Some of these results are doubtful; see the notes after them."], "ionisation": {"vertical_ionisation_energy": {"eV": {"ωB97M-V": 9.32, "PBE0-D3(BJ)": 9.23, "r²SCAN-D4": 9.09, "B2GP-PLYP-D3(BJ)": 9.33, "CCSD(T)": 9.29}, "agreement": "They agree on its sign, and span 0.24 eV (3% of ωB97M-V's).", "of_which_eV": {"spin–orbit": -0.12}}, "adiabatic_ionisation_energy": {"eV": {"ωB97M-V": 9.34, "PBE0-D3(BJ)": 9.24, "r²SCAN-D4": 9.11, "B2GP-PLYP-D3(BJ)": 9.32, "CCSD(T)": 9.32}, "agreement": "They agree on its sign, and span 0.23 eV (2% of ωB97M-V's).", "of_which_eV": {"zero-point": 0.0, "spin–orbit": -0.05}}, "the_ion's_relaxation_from_the_neutral's_structure_in_ωB97M-V_eV": -0.04, "the_orbital_that_is_emptied_in_ωB97M-V": {"percent_on": {"Br 4p": 63, "Pt 5d": 36}, "rms_radius_Å": 1.7, "without_that_electron_it_is_a": "triplet"}}, "attachment": {"vertical_electron_affinity": {"eV": {"ωB97M-V": 2.04, "PBE0-D3(BJ)": 2.16, "r²SCAN-D4": 2.35, "B2GP-PLYP-D3(BJ)": 2.36, "CCSD(T)": 2.41}, "agreement": "They agree on its sign, and span 0.37 eV (18% of ωB97M-V's).", "of_which_eV": {"spin–orbit": -0.34}}, "adiabatic_electron_affinity": {"eV": {"ωB97M-V": 2.04, "PBE0-D3(BJ)": 2.16, "r²SCAN-D4": 2.35, "B2GP-PLYP-D3(BJ)": 2.37, "CCSD(T)": 2.41}, "agreement": "They agree on its sign, and span 0.37 eV (18% of ωB97M-V's).", "of_which_eV": {"zero-point": 0.0, "spin–orbit": -0.34}}, "anion's_vertical_detachment_energy": {"eV": {"ωB97M-V": 2.04, "PBE0-D3(BJ)": 2.16, "r²SCAN-D4": 2.16, "B2GP-PLYP-D3(BJ)": 2.36, "CCSD(T)": 2.41}, "agreement": "They agree on its sign, and span 0.37 eV (18% of ωB97M-V's).", "of_which_eV": {"spin–orbit": -0.34}}, "the_ion's_relaxation_from_the_neutral's_structure_in_ωB97M-V_eV": 0.0, "the_extra_electron's_orbital_in_the_relaxed_anion_in_ωB97M-V": {"percent_on": {"Pt 5d": 57, "Pt 6s": 39, "Br 4p": 4}, "rms_radius_Å": 1.5, "without_that_electron_it_is_a": "doublet"}}, "breaking": {"a_threshold_is": "The least energy that an electron has to bring, for two parts at rest in their lowest forms. An ion can appear later than that, since no barrier or rate of breaking is calculated, and attachment happens only at the molecule's resonances, which aren't calculated either. A negative threshold means that the step gives out energy. To break a bond into neutrals or an ion pair, an electron usually has to excite the molecule first, which can take several eV more than the energy given. Only the breaks that are listed were calculated, and another, such as one within a ligand or the loss of H2 or HX, may need less.", "breaks": [{"parts": [{"species": "Pt", "name": "platinum atom", "spins": {"Pt": "triplet", "Pt⁺": "doublet", "Pt⁻": "doublet"}, "in_ωB97M-V_eV": {"adiabatic ionisation energy": 8.66, "adiabatic electron affinity": 1.74}}, {"species": "Br", "name": "bromine atom", "spins": {"Br": "doublet", "Br⁺": "triplet", "Br⁻": "singlet"}, "in_ωB97M-V_eV": {"adiabatic ionisation energy": 11.71, "adiabatic electron affinity": 3.23}}], "thresholds": [{"bond dissociation energy at 0 K": "PtBr → Pt + Br", "eV": {"ωB97M-V": 2.89, "PBE0-D3(BJ)": 2.93, "r²SCAN-D4": 2.99, "B2GP-PLYP-D3(BJ)": 2.86, "CCSD(T)": 2.84}, "agreement": "They agree on its sign, and span 0.15 eV (5% of ωB97M-V's).", "of_which_eV": {"zero-point": -0.02, "spin–orbit": -0.09}}, {"dissociative ionisation": "e⁻ + PtBr → Pt⁺ + Br + 2 e⁻", "eV": {"ωB97M-V": 11.56, "PBE0-D3(BJ)": 11.92, "r²SCAN-D4": 12.17, "B2GP-PLYP-D3(BJ)": 11.78, "CCSD(T)": 11.7}, "agreement": "They agree on its sign, and span 0.61 eV (5% of ωB97M-V's).", "of_which_eV": {"zero-point": -0.02, "spin–orbit": -0.19}, "dissociation_energy_of_PtBr⁺_into_these_in_ωB97M-V_eV": 2.22}, {"dissociative ionisation": "e⁻ + PtBr → Pt + Br⁺ + 2 e⁻", "eV": {"ωB97M-V": 14.6, "PBE0-D3(BJ)": 14.68, "r²SCAN-D4": 14.8, "B2GP-PLYP-D3(BJ)": 14.53, "CCSD(T)": 14.51}, "agreement": "They agree on its sign, and span 0.29 eV (2% of ωB97M-V's).", "of_which_eV": {"zero-point": -0.02, "spin–orbit": -0.14}, "dissociation_energy_of_PtBr⁺_into_these_in_ωB97M-V_eV": 5.27}, {"dissociative attachment": "e⁻ + PtBr → Pt⁻ + Br", "eV": {"ωB97M-V": 1.15, "PBE0-D3(BJ)": 1.03, "r²SCAN-D4": 0.91, "B2GP-PLYP-D3(BJ)": 0.89, "CCSD(T)": 0.71}, "agreement": "They agree on its sign, and span 0.44 eV (38% of ωB97M-V's).", "of_which_eV": {"zero-point": -0.02, "spin–orbit": -0.13}, "dissociation_energy_of_PtBr⁻_into_these_in_ωB97M-V_eV": 3.19}, {"dissociative attachment": "e⁻ + PtBr → Pt + Br⁻", "eV": {"ωB97M-V": -0.34, "PBE0-D3(BJ)": -0.33, "r²SCAN-D4": -0.34, "B2GP-PLYP-D3(BJ)": -0.37, "CCSD(T)": -0.42}, "agreement": "They agree on its sign, and span 0.09 eV (26% of ωB97M-V's).", "of_which_eV": {"zero-point": -0.02, "spin–orbit": 0.07}, "dissociation_energy_of_PtBr⁻_into_these_in_ωB97M-V_eV": 1.7}, {"ion pair": "e⁻ + PtBr → Pt⁺ + Br⁻ + e⁻", "eV": {"ωB97M-V": 8.33, "PBE0-D3(BJ)": 8.66, "r²SCAN-D4": 8.84, "B2GP-PLYP-D3(BJ)": 8.55, "CCSD(T)": 8.44}, "agreement": "They agree on its sign, and span 0.51 eV (6% of ωB97M-V's).", "of_which_eV": {"zero-point": -0.02, "spin–orbit": -0.04}}]}], "notes": ["In ωB97M-V the lowest dissociative ionisation here is e⁻ + PtBr → Pt⁺ + Br + 2 e⁻, at 11.56 eV. It's the lowest in the other methods too.", "In ωB97M-V the lowest dissociative attachment here is e⁻ + PtBr → Pt + Br⁻, at -0.34 eV. It's the lowest in the other methods too."]}, "structures": [{"species": "PtBr", "spin": "doublet", "⟨S²⟩_in_ωB97M-V": 0.75, "in_ωB97X-D3(BJ)": {"parts": [{"part": "Pt", "count": 1, "Hirshfeld_charge_e": 0.25, "Hirshfeld_spin": 0.94}, {"part": "Br", "count": 1, "distances_Å": {"Pt–Br": 2.338}, "Hirshfeld_charge_e": -0.25, "Hirshfeld_spin": 0.06}], "zero_point_energy_eV": 0.017, "harmonic_wavenumbers_cm⁻¹": "274", "atoms_Å": "Pt 0.000 0.000 0.000; Br -2.309 0.055 -0.359"}}, {"species": "PtBr⁺", "spin": "triplet", "⟨S²⟩_in_ωB97M-V": 2.01, "spins_relaxed": ["singlet", "triplet", "quintet"], "electronic_energies_of_other_low_spins_over_this_one_eV": {"singlet": {"ωB97M-V": 0.12, "PBE0-D3(BJ)": 0.11, "r²SCAN-D4": 0.1, "B2GP-PLYP-D3(BJ)": 0.14, "note": "This is a mixture of spins (⟨S²⟩ is 1.01 in ωB97M-V), so the pure singlet's gap may differ much. It's probably about twice as large."}}, "starts_relaxed": {"by DFT": 9}, "in_ωB97X-D3(BJ)": {"parts": [{"part": "Pt", "count": 1, "Hirshfeld_charge_e": 0.73, "Hirshfeld_spin": 1.32}, {"part": "Br", "count": 1, "distances_Å": {"Pt–Br": 2.266}, "Hirshfeld_charge_e": 0.27, "Hirshfeld_spin": 0.68}], "zero_point_energy_eV": 0.019, "harmonic_wavenumbers_cm⁻¹": "302", "atoms_Å": "Pt 0.000 0.000 0.000; Br -2.245 0.116 -0.288"}}, {"species": "PtBr⁻", "spin": "singlet", "spins_relaxed": ["singlet", "triplet"], "starts_relaxed": {"by DFT": 8}, "in_ωB97X-D3(BJ)": {"parts": [{"part": "Pt", "count": 1, "Hirshfeld_charge_e": -0.53}, {"part": "Br", "count": 1, "distances_Å": {"Pt–Br": 2.334}, "Hirshfeld_charge_e": -0.47}], "zero_point_energy_eV": 0.015, "harmonic_wavenumbers_cm⁻¹": "249", "atoms_Å": "Pt 0.000 0.000 0.000; Br -2.303 0.089 -0.365"}}], "notes_on_the_results": {"doubts": ["ωB97M-V is 0.44 eV from CCSD(T) for e⁻ + PtBr → Pt⁻ + Br (and over 0.35 eV for the vertical electron affinity, the anion's vertical detachment energy and the adiabatic electron affinity), so the main value is unsure.", "The spin–orbit shift, which is only rough for a transition metal's ions, is 0.34 eV for the adiabatic electron affinity (and over 0.1 eV for the vertical ionisation energy, the vertical electron affinity, the anion's vertical detachment energy and 3 thresholds).", "The singlet of Pt lies too close to its triplet to be sure of its spin.", "In r²SCAN-D4, PtBr at the anion's structure slid away from the electronic state that it started in.", "In r²SCAN-D4 the adiabatic affinity is above the vertical detachment energy, by up to 0.19 eV in electronic energy, which a method's own lowest structures and states couldn't give. These are single points on ωB97X-D3(BJ)'s, so at least one of the two values is poor there."]}, "run_times": ["ωB97X-D3(BJ) relaxations of a neutral species, with its vibrations, and its single points in four functionals and with spin–orbit coupling, and its ions at that structure, its Hartree–Fock orbitals and its dipole in small fields, in PySCF, 3 runs (1 to 2 atoms): 18 to 754 s each on 4 vCPUs (AMD EPYC).", "CCSD(T) in a quadruple-zeta basis, in PySCF, 3 runs (2 atoms): 110 to 211 s each on 8 vCPUs (AMD EPYC, Intel Xeon).", "ωB97X-D3(BJ) relaxations of a cation, with its vibrations, and its single points in four functionals and with spin–orbit coupling, in PySCF, 3 runs (1 to 2 atoms): 17 to 467 s each on 4 vCPUs (AMD EPYC).", "ωB97X-D3(BJ) relaxations of an anion, with its vibrations, and its single points in four functionals and with spin–orbit coupling, in PySCF, 3 runs (1 to 2 atoms): 22 to 350 s each on 4 vCPUs (AMD EPYC).", "CCSD(T) in a quadruple-zeta basis, in PySCF, 6 runs (1 atoms): 13 to 94 s each on 4 vCPUs (AMD EPYC)."]}